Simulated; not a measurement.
{"material": "amorphous Sc₁O₁.₂₉N₀.₁₄ on monolayer MoS₂", "family": "amorphous insulators on monolayer channels", "design": {"channel": "MoS2", "host": "Sc", "guest": null, "share": 0.2, "nitrogen": 0.1}, "what": "one periodic stack of amorphous Sc₁O₁.₂₉N₀.₁₄ and monolayer MoS₂, with two interfaces", "formula": "Mo12Sc49H8N7O67S24", "method": "A stack is periodic, with one perfect trigonal prismatic sheet of 12 formula units between the two faces of a film of the insulator. The film was melted and quenched alone by the learned potential PET-MAD, with every mass set to 25 u, and four hydrogens on each face, which extra anions balance (two H₂O in an oxide). Restraints kept it within 21 Å, the anions apart, and each hydrogen on an anion near its face. That potential, with D3's dispersion, laid the sheet on the film and set the stack's height. Then r²SCAN+rVV10 relaxed its atoms for up to about eight steps at Γ, and r²SCAN at one other k-point lined up the sheet and the film's middle by the potentials at their atoms. The insulator's edges are medians over 6 cells of the glass alone, which PET-MAD quenched and r²SCAN relaxed. They are from PBE0 with 1/ε∞ of exact exchange, in one snapshot of PET-MAD's zero-point and 300 K vibrations. The sheet is cut from the 2H crystal, as r²SCAN+rVV10 relaxes that. Its edges are the free sheet's in HSE06, each moved as spin–orbit coupling moves r²SCAN's. The code is our DFT code, but for the crystal, the spin–orbit shifts and the glass's ε∞, which are VASP's.", "check_against_measurements": {"summary": "This method failed its check, against 20 barriers for holes by photoemission on MoS₂ and WS₂ of one or more layers. A change of insulator was 1.31 eV off (root mean square), where 0.5 was allowed and predicting no change gives 1.28. The values were 1.0 eV off, and the worst, one each of TiO₂ and ZnO, 2.5 eV. Three changes of channel on silica were 0.95 eV off, against 0.57. Six conduction edges by internal photoemission were from 0.4 eV too low to 1.4 eV too high. These figures are from before hydrogen was tethered to the anions in the melt. The channel's gap, which the barrier for electrons subtracts, is unchecked, as are the density, the permittivity and the bonds.", "properties": {}}, "caveats": ["The barriers rest on the dipoles of the film's faces, which the potential and the assumed amount of hydrogen set, and the standard errors leave that out. The potential feels no long-range field, and nothing keeps a film unpolarised. So a stack's barriers are for the film's middle, between faces whose own can differ by 2 eV. An insulator that is grown on a sheet may meet it quite differently, and its screening of the sheet's gap isn't included.", "A stack has a gap if r²SCAN gives it over 0.3 eV at its one k-point. The others are averaged in, and the mean is unsound if they are the majority.", "By our own rule, a cell is partly crystallised if its cations' strongest Bragg peak is over half a perfect crystal's. Glassy ones have 0.15 to 0.4 of it, and some lie between.", "The hybrid's gaps of these glasses can miss those of real films by about 2 eV either way. Silica's is 9.9 eV against a measured 8.9 (Afanas'ev and Stesmans, 2000).", "The quick quench leaves defects in some films, such as molecules of water, or silicon with under four anions."], "this_stack": {"electron_barrier_ev": 2.732, "hole_barrier_ev": 0.235, "r2scan_gap_at_one_k_point_ev": 1.404}, "mean_of_all_stacks": {"electron_barrier_ev": 2.758, "hole_barrier_ev": 0.209, "percent_with_a_gap": 100.0}, "partly_crystallised": false, "strongest_bragg_peak_of_the_cations": 0.391, "closest_pair_across_without_hydrogen": {"atoms": "S–Sc", "angstrom": 2.87}, "hydrogens_on_no_anion": 0, "oxygens_with_two_or_more_hydrogens": 0, "quench_ps": 14.1, "structure_from_learned_potential": {"lattice_angstrom": [[11.0, 0.0, 0.0], [-5.5, 9.526, 0.0], [0.0, 0.0, 24.727]], "sites_fractional": [["Mo", 0.1741, 0.6793, 0.077], ["S", 0.8412, 0.3462, 0.0137], ["S", 0.8402, 0.3459, 0.1398], ["Mo", 0.341, 0.0128, 0.0765], ["S", 0.0078, 0.679, 0.014], ["S", 0.007, 0.679, 0.1398], ["Mo", 0.174, 0.1793, 0.0769], ["S", 0.8423, 0.8473, 0.014], ["S", 0.8405, 0.8477, 0.1382], ["Mo", 0.3397, 0.5115, 0.0757], ["S", 0.0075, 0.1803, 0.0139], ["S", 0.0066, 0.1798, 0.1396], ["Mo", 0.5068, 0.8458, 0.0765], ["S", 0.1726, 0.5126, 0.0136], ["S", 0.1748, 0.5126, 0.1397], ["Mo", 0.5074, 0.345, 0.0752], ["S", 0.1742, 0.0127, 0.0138], ["S", 0.1745, 0.013, 0.1398], ["Mo", 0.6737, 0.6789, 0.0757], ["S", 0.3399, 0.3449, 0.0128], ["S", 0.3446, 0.3481, 0.1384], ["Mo", 0.8407, 0.014, 0.0762], ["S", 0.5067, 0.6793, 0.0131], ["S", 0.5056, 0.6761, 0.1385], ["Mo", 0.6737, 0.1791, 0.0765], ["S", 0.3401, 0.8453, 0.014], ["S", 0.3413, 0.8472, 0.1394], ["Mo", 0.8411, 0.5122, 0.0767], ["S", 0.5069, 0.1778, 0.0129], ["S", 0.5069, 0.1805, 0.139], ["Mo", 0.0084, 0.8461, 0.0767], ["S", 0.6753, 0.5125, 0.013], ["S", 0.6716, 0.5115, 0.1383], ["Mo", 0.0069, 0.3462, 0.077], ["S", 0.6734, 0.012, 0.0136], ["S", 0.674, 0.0118, 0.139], ["O", 0.8923, 0.305, 0.2833], ["Sc", 0.968, 0.209, 0.7392], ["Sc", 0.0208, 0.5503, 0.4917], ["O", 0.3641, 0.4855, 0.5663], ["O", 0.151, 0.2477, 0.7716], ["Sc", 0.0032, 0.4528, 0.3455], ["O", 0.3094, 0.589, 0.7577], ["O", 0.4196, 0.9576, 0.6011], ["N", 0.7114, 0.0892, 0.5731], ["O", 0.088, 0.4345, 0.5466], ["Sc", 0.5025, 0.6124, 0.5096], ["O", 0.9409, 0.8933, 0.7643], ["Sc", 0.3779, 0.6568, 0.3031], ["O", 0.6198, 0.4287, 0.2691], ["O", 0.0255, 0.9282, 0.3985], ["Sc", 0.3628, 0.3887, 0.6429], ["Sc", 0.8138, 0.9116, 0.7015], ["O", 0.3096, 0.1255, 0.2764], ["O", 0.8397, 0.4064, 0.6216], ["Sc", 0.1621, 0.5353, 0.7003], ["Sc", 0.8051, 0.3963, 0.7015], ["Sc", 0.8925, 0.2878, 0.5763], ["O", 0.5455, 0.2277, 0.448], ["N", 0.8993, 0.6216, 0.4504], ["Sc", 0.7652, 0.8724, 0.2948], ["Sc", 0.3042, 0.6638, 0.4372], ["O", 0.8484, 0.1052, 0.8042], ["Sc", 0.9344, 0.2605, 0.4365], ["O", 0.6266, 0.7713, 0.6677], ["Sc", 0.008, 0.7228, 0.6113], ["Sc", 0.6077, 0.0512, 0.6437], ["Sc", 0.9979, 0.7406, 0.7453], ["O", 0.7866, 0.7035, 0.2487], ["Sc", 0.8068, 0.7084, 0.4947], ["O", 0.6716, 0.761, 0.5545], ["O", 0.2942, 0.7777, 0.2711], ["Sc", 0.7305, 0.4153, 0.4367], ["Sc", 0.4266, 0.2664, 0.4955], ["N", 0.8205, 0.3436, 0.5044], ["Sc", 0.0317, 0.2374, 0.2825], ["O", 0.1979, 0.7681, 0.4541], ["O", 0.1877, 0.4798, 0.3201], ["Sc", 0.6942, 0.4178, 0.5707], ["Sc", 0.0941, 0.0383, 0.4648], ["O", 0.83, 0.6301, 0.5683], ["Sc", 0.1679, 0.3083, 0.5409], ["O", 0.4331, 0.4637, 0.8512], ["Sc", 0.3326, 0.4283, 0.7863], ["Sc", 0.6276, 0.9031, 0.4135], ["O", 0.5124, 0.1411, 0.3436], ["O", 0.1308, 0.6843, 0.5597], ["O", 0.5656, 0.7422, 0.2603], ["O", 0.1356, 0.7631, 0.8091], ["O", 0.6294, 0.4564, 0.3755], ["O", 0.5781, 0.0669, 0.2547], ["O", 0.4484, 0.4331, 0.7232], ["O", 0.8103, 0.3131, 0.3865], ["Sc", 0.3354, 0.9487, 0.7891], ["Sc", 0.7775, 0.5771, 0.3171], ["O", 0.8021, 0.8129, 0.8863], ["O", 0.8214, 0.5678, 0.7272], ["Sc", 0.2205, 0.3715, 0.389], ["Sc", 0.5584, 0.5622, 0.242], ["O", 0.7642, 0.0797, 0.6987], ["Sc", 0.6377, 0.1374, 0.503], ["N", 0.4541, 0.7307, 0.3769], ["Sc", 0.1647, 0.0851, 0.7366], ["O", 0.7426, 0.7278, 0.3463], ["O", 0.191, 0.9139, 0.7243], ["Sc", 0.5563, 0.6037, 0.3869], ["Sc", 0.057, 0.7614, 0.3976], ["Sc", 0.8196, 0.9121, 0.8227], ["O", 0.6122, 0.4832, 0.4999], ["O", 0.7817, 0.0634, 0.4664], ["N", 0.0994, 0.4808, 0.4274], ["O", 0.5742, 0.4633, 0.6213], ["O", 0.6574, 0.8509, 0.77], ["O", 0.3499, 0.139, 0.781], ["O", 0.3852, 0.4981, 0.4428], ["O", 0.5292, 0.2233, 0.5522], ["O", 0.9503, 0.9172, 0.5214], ["O", 0.7183, 0.001, 0.3433], ["O", 0.9832, 0.1494, 0.5705], ["Sc", 0.3798, 0.9953, 0.2874], ["Sc", 0.2794, 0.8518, 0.6643], ["O", 0.2132, 0.3051, 0.2457], ["O", 0.3309, 0.6972, 0.6558], ["O", 0.3137, 0.191, 0.6762], ["O", 0.9757, 0.6203, 0.3332], ["Sc", 0.3915, 0.0379, 0.4149], ["O", 0.4456, 0.4985, 0.3149], ["O", 0.2399, 0.9265, 0.3535], ["Sc", 0.6502, 0.0439, 0.7756], ["O", 0.2693, 0.2163, 0.5756], ["Sc", 0.6972, 0.6739, 0.6198], ["O", 0.6591, 0.7471, 0.4508], ["O", 0.5701, 0.2074, 0.6664], ["O", 0.1939, 0.418, 0.6486], ["O", 0.4576, 0.9253, 0.7197], ["Sc", 0.2732, 0.8782, 0.5288], ["O", 0.9746, 0.0292, 0.2865], ["O", 0.2833, 0.224, 0.3746], ["O", 0.6666, 0.2619, 0.7661], ["Sc", 0.4625, 0.3056, 0.3224], ["O", 0.0815, 0.6699, 0.679], ["O", 0.5001, 0.9849, 0.8268], ["O", 0.1197, 0.236, 0.4656], ["O", 0.3758, 0.7029, 0.5154], ["Sc", 0.379, 0.1255, 0.6099], ["O", 0.0145, 0.0857, 0.684], ["Sc", 0.0583, 0.0263, 0.6088], ["Sc", 0.4798, 0.7467, 0.721], ["O", 0.0195, 0.2376, 0.366], ["N", 0.1753, 0.9272, 0.6044], ["Sc", 0.2631, 0.5971, 0.5822], ["O", 0.5013, 0.963, 0.4537], ["O", 0.8964, 0.8272, 0.645], ["N", 0.2804, 0.0499, 0.4834], ["Sc", 0.1458, 0.0498, 0.3323], ["Sc", 0.7105, 0.1718, 0.3205], ["Sc", 0.4868, 0.2715, 0.7286], ["Sc", 0.7953, 0.9788, 0.5371], ["O", 0.9721, 0.3889, 0.7293], ["H", 0.1936, 0.729, 0.2765], ["H", 0.603, 0.0454, 0.2201], ["H", 0.8419, 0.7131, 0.217], ["H", 0.2342, 0.232, 0.2363], ["H", 0.4939, 0.4995, 0.8817], ["H", 0.808, 0.7976, 0.9241], ["H", 0.6906, 0.3031, 0.8016], ["H", 0.1176, 0.7049, 0.8404]]}, "structure_after_r2scan": {"lattice_angstrom": [[11.0, 0.0, 0.0], [-5.5, 9.526, 0.0], [0.0, 0.0, 24.727]], "sites_fractional": [["Mo", 0.2396, 0.6674, 0.0752], ["S", 0.9052, 0.333, 0.0123], ["S", 0.9056, 0.3344, 0.1387], ["Mo", 0.4061, 0.0012, 0.0755], ["S", 0.0732, 0.6672, 0.0118], ["S", 0.0726, 0.6673, 0.1383], ["Mo", 0.238, 0.1668, 0.0758], ["S", 0.9063, 0.8343, 0.0119], ["S", 0.907, 0.8343, 0.1371], ["Mo", 0.4037, 0.4988, 0.0749], ["S", 0.0722, 0.1674, 0.0121], ["S", 0.0702, 0.1661, 0.1387], ["Mo", 0.5719, 0.8341, 0.0757], ["S", 0.2379, 0.4999, 0.0119], ["S", 0.2387, 0.5007, 0.1387], ["Mo", 0.5722, 0.334, 0.0748], ["S", 0.2399, 0.0016, 0.0122], ["S", 0.2387, 0.9997, 0.1387], ["Mo", 0.7393, 0.6662, 0.0746], ["S", 0.4039, 0.3325, 0.012], ["S", 0.4064, 0.3342, 0.1386], ["Mo", 0.905, 0.0009, 0.0749], ["S", 0.5712, 0.6669, 0.0122], ["S", 0.5716, 0.6644, 0.1376], ["Mo", 0.7385, 0.1673, 0.0757], ["S", 0.4064, 0.8346, 0.0122], ["S", 0.4056, 0.8342, 0.1388], ["Mo", 0.906, 0.5006, 0.075], ["S", 0.5725, 0.1671, 0.0121], ["S", 0.5722, 0.169, 0.1386], ["Mo", 0.0735, 0.834, 0.0748], ["S", 0.7392, 0.5001, 0.0114], ["S", 0.7395, 0.5001, 0.1379], ["Mo", 0.072, 0.3336, 0.0755], ["S", 0.7377, 0.0006, 0.0123], ["S", 0.739, 0.0006, 0.139], ["O", 0.8854, 0.2974, 0.2823], ["Sc", 0.9342, 0.2284, 0.7401], ["Sc", 0.0049, 0.5421, 0.4936], ["O", 0.3525, 0.5113, 0.5766], ["O", 0.1152, 0.2638, 0.7749], ["Sc", 0.9929, 0.4504, 0.347], ["O", 0.2821, 0.6041, 0.7589], ["O", 0.4121, 0.9777, 0.6038], ["N", 0.7049, 0.0765, 0.5699], ["O", 0.0815, 0.4415, 0.5493], ["Sc", 0.4934, 0.6182, 0.5186], ["O", 0.9085, 0.9099, 0.7642], ["Sc", 0.3656, 0.6511, 0.3097], ["O", 0.6, 0.4275, 0.2664], ["O", 0.0142, 0.9312, 0.3969], ["Sc", 0.3366, 0.4046, 0.6467], ["Sc", 0.7854, 0.9257, 0.7001], ["O", 0.3015, 0.1287, 0.2741], ["O", 0.7771, 0.3333, 0.6238], ["Sc", 0.1311, 0.556, 0.7023], ["Sc", 0.7581, 0.3941, 0.6992], ["Sc", 0.8878, 0.2751, 0.5741], ["O", 0.537, 0.2213, 0.4452], ["N", 0.8909, 0.6165, 0.4504], ["Sc", 0.7585, 0.8731, 0.2959], ["Sc", 0.2931, 0.689, 0.4417], ["O", 0.8125, 0.1201, 0.8042], ["Sc", 0.9162, 0.2463, 0.4356], ["O", 0.6064, 0.7558, 0.6739], ["Sc", 0.004, 0.7646, 0.6019], ["Sc", 0.6115, 0.0978, 0.6361], ["Sc", 0.9613, 0.7597, 0.7269], ["O", 0.7651, 0.7033, 0.248], ["Sc", 0.7906, 0.6907, 0.4989], ["O", 0.6676, 0.7474, 0.5623], ["O", 0.2833, 0.7731, 0.2762], ["Sc", 0.7237, 0.4076, 0.435], ["Sc", 0.4231, 0.2773, 0.4895], ["N", 0.8153, 0.3335, 0.502], ["Sc", 0.0448, 0.2596, 0.2824], ["O", 0.2032, 0.8065, 0.4482], ["O", 0.1739, 0.4727, 0.3173], ["Sc", 0.678, 0.4097, 0.5694], ["Sc", 0.0732, 0.0352, 0.4657], ["O", 0.8185, 0.6158, 0.5746], ["Sc", 0.1847, 0.3395, 0.529], ["O", 0.3986, 0.4793, 0.8544], ["Sc", 0.2979, 0.4424, 0.788], ["Sc", 0.6168, 0.8918, 0.4159], ["O", 0.5031, 0.1395, 0.3401], ["O", 0.1235, 0.706, 0.554], ["O", 0.5465, 0.7408, 0.2631], ["O", 0.0886, 0.75, 0.7927], ["O", 0.622, 0.4504, 0.3738], ["O", 0.5633, 0.0321, 0.2554], ["O", 0.4179, 0.4405, 0.727], ["O", 0.8011, 0.3056, 0.3846], ["Sc", 0.2918, 0.9459, 0.7887], ["Sc", 0.7632, 0.5738, 0.3142], ["O", 0.7654, 0.8324, 0.8878], ["O", 0.7789, 0.5813, 0.7035], ["Sc", 0.2108, 0.3749, 0.3953], ["Sc", 0.5261, 0.5529, 0.2455], ["O", 0.7284, 0.089, 0.6991], ["Sc", 0.627, 0.1277, 0.501], ["N", 0.4366, 0.7031, 0.3863], ["Sc", 0.1226, 0.0943, 0.7424], ["O", 0.7287, 0.7235, 0.3477], ["O", 0.1588, 0.9332, 0.7195], ["Sc", 0.5551, 0.595, 0.3918], ["Sc", 0.041, 0.7623, 0.3963], ["Sc", 0.7864, 0.9299, 0.8222], ["O", 0.6165, 0.4764, 0.4991], ["O", 0.7708, 0.0498, 0.4656], ["N", 0.1005, 0.4921, 0.429], ["O", 0.5492, 0.4463, 0.6203], ["O", 0.6248, 0.867, 0.7709], ["O", 0.3038, 0.1394, 0.7847], ["O", 0.3618, 0.4386, 0.4654], ["O", 0.5187, 0.2154, 0.5504], ["O", 0.9368, 0.8947, 0.5194], ["O", 0.7015, 0.9884, 0.3452], ["O", 0.9851, 0.1505, 0.5646], ["Sc", 0.3676, 0.9939, 0.2862], ["Sc", 0.2671, 0.8759, 0.6642], ["O", 0.2358, 0.3327, 0.2384], ["O", 0.3086, 0.713, 0.6574], ["O", 0.2663, 0.1984, 0.6761], ["O", 0.9591, 0.6151, 0.3325], ["Sc", 0.3708, 0.0299, 0.4145], ["O", 0.4351, 0.4983, 0.3203], ["O", 0.2258, 0.9278, 0.3494], ["Sc", 0.6076, 0.0524, 0.7761], ["O", 0.267, 0.2476, 0.5759], ["Sc", 0.6909, 0.6541, 0.6348], ["O", 0.6457, 0.7358, 0.4561], ["O", 0.528, 0.2131, 0.6736], ["O", 0.1648, 0.43, 0.6571], ["O", 0.4187, 0.9288, 0.7259], ["Sc", 0.2674, 0.9101, 0.5312], ["O", 0.968, 0.0402, 0.2858], ["O", 0.2711, 0.2286, 0.3711], ["O", 0.6322, 0.2813, 0.7686], ["Sc", 0.4497, 0.2996, 0.3221], ["O", 0.0607, 0.6929, 0.6692], ["O", 0.4599, 0.0009, 0.8284], ["O", 0.0904, 0.2296, 0.4616], ["O", 0.3686, 0.7072, 0.5166], ["Sc", 0.3762, 0.1572, 0.6114], ["O", 0.9813, 0.1052, 0.6865], ["Sc", 0.0809, 0.0829, 0.6177], ["Sc", 0.4532, 0.7554, 0.72], ["O", 0.0147, 0.2471, 0.3652], ["N", 0.1771, 0.9633, 0.5999], ["Sc", 0.2456, 0.6148, 0.5841], ["O", 0.4892, 0.9564, 0.4506], ["O", 0.8924, 0.8384, 0.6526], ["N", 0.2688, 0.0668, 0.4809], ["Sc", 0.1344, 0.0512, 0.3314], ["Sc", 0.7003, 0.1613, 0.319], ["Sc", 0.4426, 0.2722, 0.7337], ["Sc", 0.7891, 0.9632, 0.5383], ["O", 0.9351, 0.4093, 0.7291], ["H", 0.1836, 0.7281, 0.2838], ["H", 0.5654, 0.9477, 0.2457], ["H", 0.8195, 0.7158, 0.2158], ["H", 0.2543, 0.2554, 0.235], ["H", 0.4749, 0.551, 0.8748], ["H", 0.7763, 0.8018, 0.9227], ["H", 0.6589, 0.3196, 0.8046], ["H", 0.0628, 0.6771, 0.8192]]}, "definitions": "The barrier for holes is the channel's valence edge less the insulator's, and that for electrons is the insulator's conduction edge less the channel's. By our own rule, the glass's valence edge passes over one filled level for every 20 anions, which in oxides usually puts it 0.2 to 0.7 eV under the highest, and with nitrogen can put it further. Its conduction edge passes over up to as many empty levels that are spread over fewer than ten atoms.", "run_times": ["r²SCAN and HSE06 on the channel in our DFT code, 2 runs (3 to 12 atoms): 8 to 30 s each on 16 vCPUs (AMD EPYC, Intel Xeon).", "melt, quench and vibrations of the glass with PET-MAD, 6 runs (107 atoms): 2,250 to 2,379 s each on 4 vCPUs (AMD EPYC).", "r²SCAN relaxation of the glass in our DFT code, 6 runs (107 atoms): 133 to 619 s each on 16 vCPUs (AMD EPYC, Intel Xeon).", "levels of the glass in our DFT code, once with HSE06 and twice with dielectric-dependent PBE0, 6 runs (107 atoms): 190 to 621 s each on 16 vCPUs (AMD EPYC, Intel Xeon).", "melt and quench of the film with PET-MAD, 16 runs (131 atoms): 972 to 2,315 s each on 4 vCPUs (AMD EPYC, Intel Xeon).", "relaxation of the sheet on the film with PET-MAD and D3, 16 runs (167 atoms): 292 to 710 s each on 4 vCPUs (AMD EPYC, Intel Xeon).", "r²SCAN+rVV10 relaxation of the stack in our DFT code, 16 runs (167 atoms): 60 to 296 s each on 16 vCPUs (AMD EPYC, Intel Xeon)."]}